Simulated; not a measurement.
{"material": "amorphous La₄₃Ga₃₇Nb₂₀ oxide", "nominal_atomic_percent": {"Ga": 13.7, "La": 15.93, "Nb": 7.41, "O": 62.96}, "how_its_cells_were_made": "The learned potential PET-MAD-S 1.6 cooled 6 melts of about 101 atoms (starting temperature 3500 to 4100 K) at 78 to 89 K/ps, with its pressure corrected to DFT's, to 45% of their starting temperature, and then to 300 K in a few ps. VASP, in r²SCAN+rVV10 without spin, then relaxed each glass's atoms and volume at 0 K. Springs kept the hot anions from pairing. So fast a quench leaves more disorder than a real glass has, and the composition may really crystallise or unmix.", "cell": "Number 1 of 6. One cell's values scatter about the glass's.", "atoms_in_the_cell": {"Ga": 14, "La": 16, "Nb": 8, "O": 65}, "structure": {"method": "A learned potential's quench, last relaxed in r²SCAN+rVV10 by our DFT code.", "cubic_cell_side_angstrom": 11.539, "positions_angstrom": {"Ga": [[8.54, 4.05, 9.5], [7.07, 11.5, 9.94], [9.81, 1.61, 8.79], [2.67, 2.28, 4.62], [6.31, 6.02, 9.99], [8.83, 6.94, 8.63], [10.11, 10.16, 9.24], [1.24, 4.79, 4.89], [11.53, 2.99, 2.75], [1.38, 0.43, 10.0], [11.45, 6.44, 2.76], [3.55, 5.48, 11.22], [8.59, 8.05, 3.59], [4.23, 4.72, 6.51]], "La": [[6.94, 2.07, 6.49], [8.27, 4.18, 3.03], [9.7, 1.27, 0.49], [7.23, 6.03, 6.08], [2.88, 1.9, 0.88], [10.93, 4.7, 0.07], [3.99, 5.78, 3.17], [4.82, 8.58, 11.0], [8.89, 8.1, 11.53], [10.95, 8.35, 5.84], [3.92, 10.66, 3.59], [7.83, 9.79, 7.06], [4.14, 0.39, 7.8], [1.01, 8.99, 0.54], [0.52, 0.14, 6.81], [8.8, 0.02, 3.95]], "Nb": [[0.5, 11.2, 3.0], [6.67, 10.41, 1.73], [2.6, 8.97, 8.39], [4.46, 8.23, 5.81], [5.39, 2.4, 3.23], [10.23, 4.0, 6.77], [5.45, 2.56, 10.2], [1.87, 3.97, 9.07]], "O": [[3.48, 3.16, 2.98], [3.28, 4.53, 8.05], [6.83, 4.26, 10.15], [0.66, 2.86, 1.04], [7.0, 6.59, 8.4], [8.7, 8.74, 9.27], [10.75, 4.72, 2.71], [6.29, 8.29, 6.06], [2.92, 4.17, 5.34], [6.43, 11.44, 8.22], [10.22, 10.13, 7.41], [1.72, 9.79, 2.74], [4.34, 1.1, 10.48], [6.78, 10.17, 11.19], [7.82, 6.43, 3.78], [11.35, 5.29, 5.9], [5.04, 1.13, 1.92], [4.64, 1.61, 4.81], [2.23, 8.35, 10.09], [1.67, 11.45, 0.15], [11.26, 0.43, 9.23], [8.9, 3.88, 5.47], [6.37, 10.73, 3.54], [8.78, 9.34, 4.85], [7.01, 1.64, 10.74], [5.92, 4.11, 6.29], [7.9, 8.94, 2.06], [8.29, 0.31, 6.05], [8.37, 2.64, 8.19], [8.92, 0.07, 9.67], [1.2, 9.21, 7.08], [1.52, 6.1, 3.63], [9.18, 5.03, 7.93], [4.7, 6.23, 5.5], [0.86, 3.06, 4.35], [10.72, 2.19, 7.12], [10.87, 10.6, 1.7], [3.31, 7.61, 7.25], [9.17, 7.44, 6.88], [4.32, 9.62, 8.85], [11.32, 10.77, 4.67], [9.25, 5.95, 10.27], [4.04, 10.1, 6.0], [10.44, 7.69, 3.58], [1.8, 5.01, 10.65], [2.15, 11.02, 8.61], [7.21, 2.14, 3.87], [4.04, 8.25, 4.0], [0.28, 4.3, 8.33], [9.97, 2.95, 10.15], [10.85, 9.39, 10.69], [1.94, 2.19, 9.65], [3.53, 6.63, 1.08], [4.23, 3.72, 11.28], [6.75, 7.25, 11.29], [2.07, 0.86, 3.18], [5.88, 4.21, 2.78], [9.18, 3.36, 1.12], [11.23, 6.96, 0.99], [4.51, 6.36, 9.96], [10.64, 1.38, 2.89], [2.39, 1.29, 6.19], [4.84, 9.84, 1.5], [5.24, 2.48, 8.38], [7.97, 0.25, 1.61]]}}, "density": {"method": "The volume that VASP's r²SCAN+rVV10 gave after the learned potential's quench.", "known_error": "It was 4% from the measured density (root mean square) in 45 oxide glasses and dense films.", "g_per_cm3": 5.38}, "thermal_conductivity": {"method": "Calculated by the harmonic theory of Allen and Feldman, in r²SCAN+rVV10 without spin, by our plane-wave PAW DFT code. That relaxed the cell's atoms again at its volume, to 0.003 eV/Å, and found its force constants by perturbation theory, at 500 eV and Γ. They were interpolated to 4×4×4 wavevectors, with the long-ranged forces of the Born charges. A mode's diffusivity sums its couplings to the others by the heat flux, and we gave that sum's delta function a Gaussian's standard deviation of 0.92 meV, which is four spacings of the lower half of the modes. The modes have Bose–Einstein statistics, and the structure is frozen at every temperature. Anharmonicity, the long free paths of sound waves, any electrons' heat and a film's interfaces are left out.", "known_error": "It usually reads low, and it failed its check on films. For about 55 bulk oxide glasses at room temperature, it gave a median 0.8 of the measured value, and 0.65 to 1.1 for eight in ten. About a quarter of those were measured as diffusivities, which we multiplied by our own heat capacities. For 19 oxide and nitride films the median was 0.8 too, but that range was 0.5 to 1.6, and it predicted the changes between one laboratory's films no better than assuming none. In–Zn and In–Ga–Zn oxides read 0.45 to 0.75, and no oxide of Hf or Zr could be checked. Other temperatures are nearly unchecked, and the cold values can be much lower still, as Si₃N₄'s was at 100 K.", "at_300_k_w_per_m_k": 0.671, "along_x_y_and_z_at_300_k_w_per_m_k": [0.71, 0.666, 0.639], "by_temperature_w_per_m_k": {"100 K": 0.385, "150 K": 0.501, "200 K": 0.579, "250 K": 0.633, "300 K": 0.671, "400 K": 0.719, "500 K": 0.745, "600 K": 0.761}}, "dielectric_response": {"method": "Perturbation theory in r²SCAN+rVV10 by our DFT code, on a shifted 2×2×2 mesh, with the ions' part from the harmonic modes at Γ. One soft mode can dominate that part in a cell.", "known_error": "These weren't themselves checked against measurements. In 356 oxide cells both constants were a median 2% above those of a method in VASP, whose static constant erred by about 25% against measured oxides. That one was 1.6 to 1.8 times too high for five of nine films with much La or Zr, and only 0.4 to 0.6 of the four highest measured constants, those of Nb₂O₅, SrTa₂O₆, LaLuO₃ and a bismuth borate.", "electronic_dielectric_constant": 3.86, "static_dielectric_constant": 16.5, "mean_born_charges_e": {"Ga": 2.95, "La": 4.16, "Nb": 4.95, "O": -2.27}}, "run_times": ["r²SCAN+rVV10 relaxation, perturbation theory with a field and Allen–Feldman sums in our DFT code (103 atoms): 717 s on 16 vCPUs (AMD EPYC)."]}